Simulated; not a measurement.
{"formula": "Sc4GaAsTe2", "space_group": "P2/m", "property": "plasma frequency and Fermi velocity", "method": {"name": "r²SCAN", "program": "The DFT code and BoltzTraP2 26.3.1", "known_error": "In our tests on 28 metals, its plasma frequencies missed the measured ones by 13% in the median and were mostly too high, most of all in the magnets Fe and FeSn, at 1.7 and 2.6 times the measured."}, "notes": ["BoltzTraP2 interpolated the bands from 793 irreducible k-points. The sums over the Fermi surface are at 300 K, without spin–orbit coupling. The plasma frequency is Drude's, unscreened. All electrons are taken to have one mean free path λ, which isn't calculated. Correlations that make electrons heavier are left out."], "structure": {"cell": {"a": 6.987, "b": 3.966, "c": 7.09, "beta": 108.74}, "sites": [["Sc", "2m", 0.2574, 0, 0.7847], ["Sc", "2n", 0.2399, 0.5, 0.2226], ["Ga", "1a", 0, 0, 0], ["As", "1e", 0.5, 0.5, 0], ["Te", "1f", 0, 0.5, 0.5], ["Te", "1g", 0.5, 0, 0.5]], "relaxed_in": "r²SCAN", "starting_structure": "a calculated one from the Alexandria database"}, "values": {"plasma_frequency_eV": 2.16, "rms_fermi_velocity_1e5_m_per_s": 3.89, "resistivity_times_mean_free_path_1e-16_ohm_m2": 45.3, "lowest_plasma_frequency_eV": 1.91, "highest_plasma_frequency_eV": 2.4, "resistivity_times_mean_free_path_along_best_axis_1e-16_ohm_m2": 38.6, "resistivity_times_mean_free_path_along_worst_axis_1e-16_ohm_m2": 53.7}, "ground_state": {"method": "r²SCAN", "program": "dft", "energy_above_hull_meV_per_atom": 60, "magnetic_order": "none"}, "notes_on_the_results": {"notes": ["The plasma frequency is 2.40 eV at 7° from [10−1], 2.14 along b and 1.91 at 6° from [101], with a root mean square of 2.16. On their own k-mesh, these sums have 0.27 states per eV and atom at the Fermi level.", "The resistivity times λ is 38.6 × 10⁻¹⁶ Ω m² along b, 46.2 at 11° from [10−1] and 53.7 at 10° from [101], with a harmonic mean of 45.3."]}, "run_times": {"this_property": ["r²SCAN single point with band energies, 5 runs (8 atoms, 240 k-points): from 8 s (bands at 113 k-points) to 20 s (bands at 793 k-points) on 16 vCPUs (AMD EPYC), summing to 67 s.", "BoltzTraP2, band interpolation and Boltzmann transport, 3 runs (8 atoms, 5 bands): from 4 s (113 irreducible k-points) to 4 s (793 irreducible k-points) on 4 vCPUs (AMD EPYC), summing to 12 s.", "Together these used 19 vCPU-minutes."]}}